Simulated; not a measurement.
{"material": "amorphous SiO₂/largely crystalline HfO₂ with an oxide layer of 75% Zr and 25% Ga", "family": "dipole layers between amorphous silica and largely crystalline hafnia", "design": {"dopant": "Ga", "codopant": "Zr", "share": 75}, "added_cations_1e14_per_cm2": {"Ga": 1.81, "Zr": 5.44}, "method": "Learned potentials made this structure. NEP89 quenched the two films, and PET-MAD relaxed them, and then, with every mass set to 25 u, melted the middle of the stack at 5000 K, held it at 3200 K for 4.5 ps, cooled it to 1400 K in 9 ps and then to 100 K, and relaxed it. r²SCAN at 500 eV (PAW, Γ point, dipole correction) then relaxed it for up to 12 steps, towards 0.12 eV/Å. Atoms tagged 0 stayed where the potentials put them, and those tagged 2 moved as one body. The undoped stacks' and crystalline oxides' values were calculated beforehand in the DFT code, with the same PAW files. A threshold shift is the vacuum step of a blank, which is the same stack with a layer of HfO₂, less this stack's.", "check_against_measurements": "This method missed its check: for six elements, differences between mean shifts were 0.32 V off, where 0.25 was allowed and predicting no change gives 0.44. That supports a large change's direction, and not its size. The other quantities are unchecked. No measured shift was compared for Ga. No measured shift was compared for Zr.", "limits": "There is no silicon channel, gate metal or fixed charge, and the layer was put at the interface by hand. The potentials have no explicit long-range electrostatics. PET-MAD's energies favour large dipoles more than r²SCAN's do, so it probably exaggerates differences between layers. The slab's free faces can set its gap. The melt's height is fixed by an assumed volume for each oxide, which the added thickness mostly repeats.", "note": "This is one small glass. Its step scatters from glass to glass by 0.6 to 1.2 V, depending on the layer, so only the mean of many is a prediction. A state's shares are as the DFT code divides it among the atoms, and another division would give other shares.", "zero_of_the_shifts": "The blank only adds HfO₂ to HfO₂, which should shift nothing, yet its vacuum step lies 0.26 ± 0.05 V from that of the stack with no layer, for an unknown cause. So the zero of these shifts is unsure by about that much, and those from the blank were mostly more negative than the measured ones. This layer's mean shift is negative from the blank and positive from the stack with no layer, so the calculation doesn't show which way it moves a threshold.", "threshold_shift_of_all_cells_V": {"mean": -0.152, "standard_error": 0.068, "cells": 128, "mean_from_the_stack_with_no_layer": 0.113}, "r2SCAN": {"vacuum_step_hafnia_less_silica_eV": -1.236, "slab_gap_eV": 3.462, "highest_filled_state_shares": {"Si": 0.0, "O": 0.94, "Hf": 0.01, "Zr": 0.02, "Ga": 0.01}, "lowest_empty_state_shares": {"Si": 0.0, "O": 0.39, "Hf": 0.61, "Zr": 0.0, "Ga": 0.0}, "threshold_shift_V": 0.076, "largest_force_left_eV_per_angstrom": 0.098, "dopants": {"Ga": {"effective_coordination_number": 4.23, "oxygen_bond_angstrom": 1.886, "share_of_its_oxygens_on_Si": 0.44, "share_of_its_oxygens_on_Hf": 0.33}, "Zr": {"effective_coordination_number": 5.31, "oxygen_bond_angstrom": 2.089, "share_of_its_oxygens_on_Si": 0.3, "share_of_its_oxygens_on_Hf": 0.48}}, "Si_O_Si_bridges": 42, "oxygens_on_one_Si": 12, "O_O_bonds": 0}, "structure_from_the_learned_potentials": {"cell_angstrom": [10.5, 10.5, 29.0], "elements": "Si Si O O Si O Si O Si Si O O O O O O Si O O Si O O Si O O O O O Si O O O O Si O O Si Si O O Si O Si Si O O Si Si O O O O O O Si O O O O O O O Si O O Si O Si Si O O Si O O O O O O Hf O Hf O O O Hf O O O O O O O Hf O O Hf O O O Hf O Hf Hf Hf Hf O Hf O Hf Hf O Hf O O O O O Hf O O Hf Hf O O Hf Hf O O O O O O O O O Hf Hf O O O Hf O Hf Hf O O O O O O O O Zr Zr O O Zr Ga Zr O Ga O O O Zr Zr O", "tags": "01010000111000011101111001001111111001100001110001010110001110011110111022211112211121111122122211112122122121122121211221212111121112221121111211111111111111111111111", "positions_angstrom": [[4.026, 0.804, 6.0], [7.836, 3.973, 11.804], [7.85, 9.579, 5.154], [7.995, 6.905, 9.62], [6.425, 9.243, 5.911], [7.815, 1.216, 8.367], [9.622, 6.257, 5.829], [5.628, 2.714, 8.647], [4.525, 8.084, 10.824], [2.696, 2.697, 10.483], [9.451, 4.208, 11.849], [0.784, 2.546, 5.309], [5.471, 4.987, 5.36], [0.204, 5.222, 5.128], [9.85, 6.064, 7.448], [5.452, 7.709, 9.496], [6.891, 2.07, 9.45], [1.878, 9.555, 9.015], [6.724, 6.075, 7.421], [6.507, 6.541, 8.996], [10.427, 4.268, 9.494], [3.62, 3.907, 9.983], [10.418, 3.356, 10.863], [9.876, 7.841, 5.482], [8.093, 5.905, 5.319], [4.563, 9.681, 11.162], [2.8, 4.302, 5.248], [1.184, 4.244, 7.321], [8.91, 8.074, 10.347], [6.217, 1.01, 10.468], [1.427, 6.56, 8.817], [2.037, 1.882, 9.24], [5.176, 3.351, 14.508], [4.812, 4.094, 8.909], [5.786, 5.2, 9.556], [3.598, 0.368, 7.533], [8.024, 10.09, 8.277], [1.596, 8.024, 9.612], [2.934, 7.746, 10.541], [4.524, 2.376, 5.844], [1.084, 0.961, 5.612], [5.212, 10.276, 5.527], [9.383, 9.387, 5.723], [6.097, 2.268, 13.792], [7.188, 5.4, 12.145], [3.603, 1.598, 11.195], [1.238, 4.073, 5.71], [2.177, 0.593, 8.322], [4.113, 4.438, 7.501], [6.189, 4.06, 18.908], [6.049, 7.687, 5.513], [0.772, 10.48, 13.175], [2.629, 0.649, 5.131], [8.333, 9.466, 9.731], [9.876, 3.85, 17.602], [6.734, 9.429, 7.514], [9.28, 9.691, 7.329], [1.032, 0.646, 7.2], [7.574, 3.268, 10.321], [1.495, 3.336, 11.368], [8.646, 8.037, 11.961], [10.432, 10.447, 5.03], [4.257, 4.004, 5.943], [5.307, 1.145, 12.906], [7.301, 2.878, 12.89], [7.356, 10.252, 14.607], [6.745, 1.276, 14.928], [0.467, 5.274, 8.341], [4.937, 0.716, 11.399], [5.21, 7.408, 12.141], [0.066, 8.092, 10.3], [6.55, 6.152, 5.826], [5.409, 9.715, 23.158], [7.874, 8.295, 21.815], [2.859, 9.838, 23.271], [2.668, 4.572, 17.739], [7.73, 7.375, 17.393], [10.33, 0.861, 21.12], [2.119, 0.386, 14.893], [10.382, 9.866, 23.314], [9.71, 1.292, 22.961], [2.444, 2.409, 14.928], [0.143, 8.155, 21.269], [10.394, 4.924, 18.713], [9.477, 4.629, 22.828], [4.181, 0.101, 15.392], [4.333, 2.155, 17.26], [2.413, 7.884, 17.325], [1.382, 2.467, 19.642], [0.169, 4.743, 21.276], [2.97, 6.496, 23.199], [7.898, 4.444, 21.644], [5.66, 2.085, 19.423], [0.474, 2.955, 23.108], [8.343, 6.321, 23.289], [6.63, 9.9, 21.588], [7.092, 9.704, 16.101], [9.627, 10.074, 18.259], [5.232, 5.15, 21.106], [0.912, 9.344, 17.593], [5.438, 1.239, 21.352], [3.883, 8.436, 19.156], [4.114, 8.178, 22.709], [1.803, 2.951, 21.582], [3.773, 3.716, 15.87], [2.626, 8.205, 21.295], [1.515, 9.901, 21.665], [10.462, 7.677, 18.53], [4.165, 0.992, 22.962], [8.714, 0.939, 19.37], [9.437, 4.944, 14.516], [9.536, 7.97, 22.866], [0.283, 6.381, 23.17], [5.124, 8.518, 20.893], [2.704, 4.743, 21.354], [0.391, 3.394, 16.503], [5.691, 1.682, 23.97], [4.233, 4.976, 19.016], [8.477, 4.645, 17.248], [8.561, 2.901, 23.67], [6.84, 6.27, 21.771], [1.353, 6.094, 18.017], [7.949, 0.811, 22.24], [3.906, 2.984, 19.712], [4.233, 4.879, 22.863], [8.568, 8.071, 18.989], [8.763, 7.864, 14.504], [4.511, 0.3, 18.978], [0.49, 6.382, 16.176], [3.39, 2.956, 23.032], [2.032, 9.891, 19.35], [7.907, 6.364, 19.937], [7.493, 2.44, 20.392], [5.462, 6.708, 23.145], [2.644, 1.087, 21.44], [1.597, 6.405, 21.6], [8.031, 4.308, 19.461], [7.573, 9.754, 19.76], [5.922, 4.234, 23.65], [1.841, 0.596, 16.983], [2.719, 1.439, 18.694], [5.084, 6.828, 18.789], [5.521, 0.273, 16.955], [6.751, 2.748, 22.73], [2.65, 6.54, 19.55], [4.929, 5.148, 16.914], [10.419, 2.448, 13.902], [6.832, 6.353, 15.013], [9.906, 1.807, 11.022], [5.008, 8.885, 17.51], [4.367, 7.492, 15.224], [8.707, 10.467, 13.713], [8.847, 6.26, 15.772], [5.694, 6.989, 16.708], [6.36, 9.237, 13.71], [2.55, 5.166, 14.944], [0.695, 4.01, 14.629], [9.915, 1.188, 12.771], [7.007, 7.113, 13.121], [2.82, 9.096, 13.931], [4.594, 9.105, 14.292], [6.981, 1.217, 18.123], [0.778, 9.171, 15.518], [0.95, 7.17, 13.523], [2.204, 7.286, 15.066], [10.246, 8.686, 13.467], [9.272, 2.71, 18.591]]}, "structure_after_r2SCAN": {"cell_angstrom": [10.5, 10.5, 29.0], "elements": "Si Si O O Si O Si O Si Si O O O O O O Si O O Si O O Si O O O O O Si O O O O Si O O Si Si O O Si O Si Si O O Si Si O O O O O O Si O O O O O O O Si O O Si O Si Si O O Si O O O O O O Hf O Hf O O O Hf O O O O O O O Hf O O Hf O O O Hf O Hf Hf Hf Hf O Hf O Hf Hf O Hf O O O O O Hf O O Hf Hf O O Hf Hf O O O O O O O O O Hf Hf O O O Hf O Hf Hf O O O O O O O O Zr Zr O O Zr Ga Zr O Ga O O O Zr Zr O", "tags": "01010000111000011101111001001111111001100001110001010110001110011110111022211112211121111122122211112122122121122121211221212111121112221121111211111111111111111111111", "positions_angstrom": [[4.026, 0.804, 6.0], [7.863, 3.85, 11.788], [7.85, 9.579, 5.154], [8.023, 6.866, 9.557], [6.425, 9.243, 5.911], [7.815, 1.216, 8.367], [9.622, 6.257, 5.829], [5.628, 2.714, 8.647], [4.491, 8.017, 10.802], [2.719, 2.677, 10.485], [9.473, 4.109, 11.819], [0.784, 2.546, 5.309], [5.471, 4.987, 5.36], [0.204, 5.222, 5.128], [9.85, 6.064, 7.448], [5.483, 7.668, 9.531], [6.87, 2.028, 9.427], [1.884, 9.553, 9.01], [6.724, 6.075, 7.421], [6.522, 6.504, 8.99], [10.45, 4.264, 9.499], [3.632, 3.897, 9.994], [10.444, 3.272, 10.823], [9.876, 7.841, 5.482], [8.093, 5.905, 5.319], [4.497, 9.614, 11.121], [2.8, 4.302, 5.248], [1.184, 4.244, 7.321], [8.918, 8.03, 10.288], [6.174, 0.906, 10.352], [1.425, 6.565, 8.772], [2.062, 1.889, 9.226], [5.218, 3.104, 14.424], [4.809, 4.083, 8.908], [5.8, 5.172, 9.551], [3.598, 0.368, 7.533], [8.024, 10.09, 8.277], [1.596, 8.015, 9.573], [2.92, 7.684, 10.488], [4.524, 2.376, 5.844], [1.084, 0.961, 5.612], [5.212, 10.276, 5.527], [9.383, 9.387, 5.723], [6.18, 2.06, 13.726], [7.166, 5.27, 12.043], [3.621, 1.566, 11.189], [1.238, 4.073, 5.71], [2.177, 0.593, 8.322], [4.113, 4.438, 7.501], [6.076, 3.582, 18.686], [6.049, 7.687, 5.513], [0.803, 10.211, 13.014], [2.629, 0.649, 5.131], [8.331, 9.439, 9.725], [9.818, 3.418, 17.396], [6.734, 9.429, 7.514], [9.28, 9.691, 7.329], [1.032, 0.646, 7.2], [7.588, 3.177, 10.307], [1.508, 3.295, 11.36], [8.669, 7.882, 11.885], [10.432, 10.447, 5.03], [4.257, 4.004, 5.943], [5.398, 0.974, 12.811], [7.368, 2.727, 12.852], [7.396, 9.998, 14.447], [6.813, 1.018, 14.819], [0.467, 5.274, 8.341], [4.929, 0.636, 11.329], [5.08, 7.367, 12.189], [0.073, 8.083, 10.268], [6.55, 6.152, 5.826], [5.216, 9.205, 22.909], [7.682, 7.786, 21.566], [2.667, 9.328, 23.022], [2.606, 4.059, 17.461], [7.601, 7.0, 17.289], [10.174, 0.372, 20.89], [2.188, -0.032, 14.686], [10.19, 9.356, 23.065], [9.518, 0.782, 22.712], [2.51, 1.921, 14.705], [-0.118, 7.621, 20.952], [10.437, 4.423, 18.514], [9.285, 4.119, 22.579], [4.218, -0.402, 15.053], [4.295, 1.662, 17.053], [2.357, 7.431, 17.096], [1.225, 1.955, 19.38], [-0.038, 4.222, 21.033], [2.778, 5.986, 22.95], [7.706, 3.934, 21.395], [5.525, 1.599, 19.173], [0.282, 2.445, 22.859], [8.151, 5.811, 23.04], [6.438, 9.39, 21.339], [7.116, 9.377, 15.909], [9.579, 9.589, 18.092], [5.052, 4.626, 20.862], [0.82, 8.873, 17.348], [5.246, 0.729, 21.103], [3.773, 8.011, 18.876], [3.921, 7.668, 22.46], [1.611, 2.441, 21.333], [3.675, 3.281, 15.653], [2.434, 7.695, 21.046], [1.323, 9.391, 21.416], [10.314, 7.148, 18.104], [3.973, 0.482, 22.713], [8.574, 0.474, 19.089], [9.179, 4.67, 14.416], [9.343, 7.461, 22.617], [0.091, 5.871, 22.921], [4.943, 8.024, 20.66], [2.512, 4.233, 21.106], [0.278, 3.026, 16.221], [5.499, 1.172, 23.721], [4.144, 4.512, 18.768], [8.447, 4.311, 17.123], [8.369, 2.391, 23.421], [6.647, 5.76, 21.523], [1.316, 5.595, 17.742], [7.757, 0.301, 21.991], [3.768, 2.5, 19.464], [4.041, 4.369, 22.614], [8.519, 7.602, 18.882], [8.794, 7.554, 14.364], [4.386, -0.21, 18.759], [0.492, 5.87, 15.872], [3.198, 2.446, 22.784], [1.896, 9.392, 19.113], [7.809, 5.86, 19.737], [7.359, 1.927, 20.146], [5.27, 6.198, 22.897], [2.451, 0.577, 21.192], [1.405, 5.895, 21.352], [7.908, 3.819, 19.233], [7.467, 9.282, 19.541], [5.73, 3.724, 23.401], [1.806, 0.109, 16.747], [2.604, 0.956, 18.479], [4.958, 6.389, 18.588], [5.444, -0.192, 16.688], [6.559, 2.239, 22.481], [2.523, 6.025, 19.309], [4.852, 4.725, 16.723], [10.42, 2.29, 13.643], [6.849, 6.092, 14.899], [9.965, 1.71, 10.899], [4.935, 8.435, 17.26], [4.337, 7.077, 14.971], [8.772, 10.213, 13.588], [8.824, 6.012, 15.739], [5.603, 6.562, 16.513], [6.431, 8.994, 13.522], [2.519, 4.756, 14.688], [0.506, 3.906, 14.406], [9.963, 0.942, 12.613], [7.11, 6.94, 13.09], [2.748, 8.632, 13.662], [4.582, 8.582, 13.831], [6.876, 0.744, 17.898], [0.749, 8.704, 15.282], [0.877, 6.733, 13.306], [2.211, 6.87, 14.806], [10.322, 8.378, 13.316], [9.145, 2.263, 18.327]]}, "run_times": ["melt and quench of 2 cells with the learned potential PET-MAD, 64 runs (167 atoms): 3,161 to 8,061 s each on 4 vCPUs (AMD EPYC).", "r²SCAN relaxation, 128 runs (167 atoms): 102 to 1,540 s each on 16 vCPUs (AMD EPYC, Intel Xeon).", "HSE06 single point, 4 runs (167 atoms): 429 to 644 s each on 16 vCPUs (AMD EPYC)."]}